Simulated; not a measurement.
{"formula": "NbSeS", "space_group": "R3m", "property": "one free layer's structure and bands, and the energy to peel it off the crystal", "method": {"name": "r²SCAN+rVV10, with HSE06 for the gap that is marked so", "program": "dft", "known_error": "Layers with moments or a Hubbard U are all but untested against measurement, and in our tests of r²SCAN+rVV10 on others its exfoliation energies lay within the wide scatter of measurements for three crystals and 35% under the one measurement for a fourth, the gaps of 11 monolayers were on average a fifth narrower than tunnelling spectra give on a substrate (which itself narrows them), and the ionisation energies of three dichalcogenides were within 0.15 eV of the usual values on a substrate, so that with the narrow gaps their affinities came out 0.4 to 0.6 eV too large, while wide-gap BN's ionisation energy was 1.5 eV too small. Those tests were all without HSE06."}, "notes": ["A layer's two faces differ, and the crystal's layers all point one way, so the free layer's energy includes that of the field across it, which the crystal lacks.", "The gap is called direct or indirect in the zone of the layer's magnetic cell.", "X lies along the layer's a, and Y along its b.", "Here k is in the reciprocal vectors of the layer's cell.", "The layer is polar, so its ionisation energies and affinities are for its lower face and then its upper one, by the heights in its structure.", "The layer's values leave out spin–orbit coupling.", "The free layer keeps the order of spins that it has within the crystal, and no other was tried.", "The crystal's spins or orbitals distort it. The bulk structure given here averages that out, but the layer keeps it, and its strain and contacts are counted from the distorted crystal.", "The shortest contact between the crystal's layers is Se–S.", "The layer was relaxed with about 14 Å of vacuum between its images, keeping its symmetry, and wasn't tested for distortions or unstable vibrations. Its cell is converged to about 0.3% by its stress, with any steps made between relaxations in fixed cells.", "The space group and the ground state are the bulk crystal's, as are the sizes of the errors in the later notes, though their warnings about the method hold for the layer too.", "The remaining notes are on the crystal's structure and ground state.", "r²SCAN+rVV10 can choose the wrong magnetic order, or give one to a crystal that really has none."], "caution": "Some of these results are doubtful; see the notes after them.", "values": {"exfoliation_energy_meV_per_Å2": 22.3, "exfoliation_energy_meV_per_atom": 74, "exfoliation_energy_from_a_better_stacking_meV_per_Å2": 23.1, "layer_band_gap_eV": 0.31, "layer_gap_is_direct": null, "layer_least_direct_gap_eV": 0.41, "layer_least_direct_gap_at": "Γ", "layer_band_gap_hse06_eV": 0.72, "layer_ionisation_energy_eV": [6.17, 5.92], "layer_electron_affinity_eV": [5.86, 5.6], "layer_step_in_vacuum_level_eV": 0.25, "layer_magnetic_order": "antiferromagnetic", "layer_thickness_between_outermost_nuclei_Å": 3.24, "layer_strain_when_freed_percent": 0.0, "layer_spacing_in_the_crystal_Å": 6.32, "shortest_contact_between_layers_Å": 3.65}, "structure": {"free_layer": {"layer_group_in_its_standard_setting": "pm11", "cell": {"a": 3.402, "b": 11.794, "gamma": 90.0}, "columns": ["element", "x", "y", "height_Å", "moment_within_its_sphere_μB"], "atoms": [["Nb", 0.0, 0.042, -0.108, 0.14], ["Nb", 0.0, 0.542, -0.108, -0.14], ["Nb", 0.5, 0.2908, -0.102, 0.47], ["Nb", 0.5, 0.7908, -0.102, -0.47], ["Se", 0.5, 0.4581, 1.608, 0.0], ["Se", 0.5, 0.9581, 1.608, 0.0], ["Se", 0.0, 0.2077, 1.619, -0.03], ["Se", 0.0, 0.7077, 1.619, 0.03], ["S", 0.0, 0.2072, -1.619, 0.01], ["S", 0.0, 0.7072, -1.619, -0.01], ["S", 0.5, 0.4568, -1.603, 0.01], ["S", 0.5, 0.9568, -1.603, -0.01]], "relaxed_in": "r²SCAN+rVV10"}, "bulk_crystal": {"cell": {"a": 3.403, "c": 18.952}, "sites": [["Nb", "3a", 0, 0, 0], ["Se", "3a", 0, 0, 0.2428], ["S", "3a", 0, 0, 0.413]], "relaxed_in": "r²SCAN+rVV10", "starting_structure": "a calculated one from the Open Quantum Materials Database"}}, "ground_state": {"method": "r²SCAN+rVV10", "program": "dft", "energy_above_hull_meV_per_atom": 13, "magnetic_order": "antiferromagnetic"}, "notes_on_the_results": {"notes": ["By an estimate from runs of rigid layers, the crystal would gain 0.9 meV/Å² by sliding its layers to another stacking.", "The layer's gap comes out indirect, with its valence top at a point near k = (0.11, 0.33) and its conduction bottom at a point 0.8 of the way from Γ to X, but by under 0.1 eV, too little for the method to settle.", "In HSE06, by the DFT code, at the same positions and without spin–orbit coupling or a dipole correction, the layer's gap is 0.72 eV. The crystal's gap in HSE06 is 0.61 eV.", "The cell given is the layer's magnetic one, with 2 times the area of its chemical cell.", "The remaining notes are on the crystal's structure and ground state.", "In its magnetic order, a distortion shifts atoms by up to 0.01 Å, which is averaged out in the structure that is given.", "Calculated moments can open a gap as narrow as this crystal's in one that is really a metal, as r²SCAN's do in TaSe₂, though a real gap may also be wider."]}, "run_times": {"this_property": ["r²SCAN+rVV10 single point, 8 runs (12 atoms, spin-polarised): from 10 s (27 k-points, cell with vacuum) to 18 s (162 k-points) on 16 vCPUs (AMD EPYC), summing to 2.0 min.", "r²SCAN+rVV10 relaxation in a fixed cell, 3 runs (12 atoms, 27 k-points, spin-polarised, cell with vacuum): from 12 s (4 steps) to 14 s (6 steps) on 16 vCPUs (AMD EPYC), summing to 39 s.", "r²SCAN+rVV10 single point with band energies, 2 runs (12 atoms, 27 k-points, spin-polarised, cell with vacuum): 34 s (bands at 50 k-points) and 47 s (bands at 83 k-points) on 16 vCPUs (AMD EPYC).", "HSE06 single point with band energies (12 atoms, 10 k-points, bands at 8 k-points, spin-polarised, cell with vacuum): 94 s on 32 vCPUs (Intel Xeon).", "HSE06 single point with band energies, 2 runs (12 atoms, 36 k-points, spin-polarised): 61 s (bands at 5 k-points) and 67 s (bands at 6 k-points) on 16 vCPUs (AMD EPYC).", "PBEsol+U single point, 2 runs (12 atoms, spin-polarised): 7 s (15 k-points) and 10 s (6 k-points, cell with vacuum) on 4 vCPUs (AMD EPYC).", "HSE06 single point (12 atoms, 10 k-points, spin-polarised, cell with vacuum): 19 s on 32 vCPUs (AMD EPYC).", "HSE06 single point (12 atoms, 36 k-points, spin-polarised): 25 s on 16 vCPUs (AMD EPYC).", "Together these used 2.8 vCPU-hours."]}}